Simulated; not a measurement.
{"formula": "InRhSbO6", "space_group": "P-31c", "property": "Bader charges", "method": {"name": "r²SCAN, with Bader's analysis of the density", "program": "our DFT code", "known_error": "In our tests on over 100 crystals, our DFT code's and VASP's mean charges of an element differed by 0.01 e in the median, and by about 0.3 e at most, in perchlorates, where our DFT code's match a calculation with all the electrons."}, "notes": ["A Bader charge is not an oxidation state: in a salt it's usually smaller, and in an alloy it also counts how the atoms share the space.", "Our own script averages the atoms' charges, and gives any maximum of the density on a bond between two like atoms of a non-metal or metalloid to those atoms.", "Electrons between the atoms, as in an electride, count as an atom's unless the density has a maximum there.", "The values leave out spin–orbit coupling.", "The remaining notes are on the crystal's structure and ground state.", "Without a U, r²SCAN can turn an insulating oxide or halide with moments into a metal.", "The magnetic orders were compared without spin–orbit coupling, which is strong on Rh, and can change which is lowest.", "r²SCAN can give a metal moments that are too large, or that the real one lacks, and can choose the wrong order."], "caution": "The crystal's structure or ground state is in some doubt; see the notes after the results.", "values": {"mean_charges_e": {"In": 2.06, "Rh": 1.65, "Sb": 3.04, "O": -1.12}, "mean_basin_volumes_Å3": {"In": 11.9, "Rh": 10.8, "Sb": 9.0, "O": 12.3}}, "structure": {"cell": {"a": 5.184, "c": 9.091}, "sites": [["In", "2b", 0, 0, 0], ["Rh", "2c", "1/3", "2/3", 0.25], ["Sb", "2d", "2/3", "1/3", 0.25], ["O", "12i", 0.0007, 0.352, 0.1333]], "relaxed_in": "r²SCAN", "starting_structure": "a calculated one from the Alexandria database"}, "ground_state": {"method": "r²SCAN", "program": "our DFT code", "energy_above_hull_meV_per_atom": 79, "magnetic_order": "ferromagnetic"}, "notes_on_the_results": {"notes": ["The remaining notes are on the crystal's structure and ground state.", "The Rh ions lie on a symmetry axis and, by a rough count from the net moment, may have their d level partly filled. Uniform strains that split it led to no clearly lower state, but no run started from a Jahn–Teller distortion that alternates from ion to ion. So r²SCAN could have missed a gap that needs such a distortion, or an order of the orbitals or charges."]}, "run_times": {"this_property": ["Our DFT code, r²SCAN single point with Bader charges (18 atoms, 600 k-points, spin-polarised): 31 s on 16 vCPUs (AMD EPYC)."]}}